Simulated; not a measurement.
{"formula": "Rb3Ac2UTe6", "space_group": "C2/m", "property": "effective masses", "method": {"name": "r²SCAN+rVV10 without spin–orbit coupling or phonons, as the bare bands' conductivity masses, averaged over each edge's carriers at 300 K", "program": "The DFT code and BoltzTraP2 26.3.1"}, "notes": ["A carrier's mass is the harmonic mean over directions.", "The distance to the next band is the least at one k-point, among the states within 0.1 eV of the edge.", "A density-of-states mass is that of one band with both spins which would hold as many carriers.", "The moments are held in their order, which a real crystal may have lost at 300 K. Another order, even of nearly the same energy, can halve or double a heavy mass.", "Values are capped at 50 mₑ. A heavier mass is only rough, and the interpolation's noise can make it far too light.", "In reality an actinide's 5f bands are much changed by spin–orbit coupling and by correlation, which are left out, so the figures for any edge that is made of them are only a rough guide.", "Coordinates of k are in the reciprocal axes of the conventional cell.", "The remaining notes are on the crystal's structure and ground state.", "A partly filled 5f shell has several states in r²SCAN, and a calculation can end in one that is up to 0.1 eV per atom above the lowest, with another gap and another ranking of the magnetic orders.", "The ground state's moments on uranium are the spins alone, without the orbital moments that spin–orbit coupling brings. The real moments on uranium, and their order, may be quite different, or they may vanish.", "With moments on an open 5f shell, the gap in r²SCAN+rVV10 was typically one to two thirds of HSE06's in our tests, both without spin–orbit coupling, which may narrow them.", "With spin–orbit coupling a gap in r²SCAN+rVV10 is usually too narrow, so it needn't be nearer the real one than the gap without.", "r²SCAN+rVV10 can choose the wrong magnetic order, or give one to a crystal that really has none."], "caution": "Some of these results are doubtful; see the notes after them.", "values": {"electron_mass_mₑ": 0.49, "electron_masses_by_direction_mₑ": {"along b": 0.43, "at 3° from a": 0.45, "at 3° from the normal to the ab plane": 0.66}, "electron_density_of_states_mass_mₑ": 0.76, "effective_density_of_conduction_states_at_300_K_per_cm3": 1.6e+19, "conduction_bottom_at": "zone-boundary point k = (0, 1, 0)", "distance_to_the_next_conduction_band_of_its_spin_eV": 0.19, "distance_to_the_conduction_bottom_of_the_other_spin_eV": 0.14, "hole_mass_mₑ": 25, "hole_masses_by_direction_mₑ": {"along a": 18, "along b": 18, "normal to the ab plane": "over 50"}, "hole_density_of_states_mass_mₑ": 13, "effective_density_of_valence_states_at_300_K_per_cm3": 1.1e+21, "valence_top_at": "near k = (0.67, 0, −0.53)", "distance_to_the_next_valence_band_of_its_spin_eV": 0.0, "distance_to_the_valence_top_of_the_other_spin_eV": 1.44}, "structure": {"cell": {"a": 8.276, "b": 14.336, "c": 8.879, "beta": 108.13}, "sites": [["Rb", "2a", 0, 0, 0], ["Rb", "4g", 0, 0.3305, 0], ["Ac", "4h", 0, 0.1663, 0.5], ["U", "2d", 0, 0.5, 0.5], ["Te", "4i", 0.2492, 0, 0.7144], ["Te", "8j", 0.2324, 0.3386, 0.7134]], "relaxed_in": "r²SCAN+rVV10", "starting_structure": "a calculated one from the Alexandria database"}, "ground_state": {"method": "r²SCAN+rVV10", "program": "dft", "energy_above_hull_meV_per_atom": 4, "magnetic_order": "ferromagnetic", "kind_of_order_is_decided_in_this_method": false}, "notes_on_the_results": {"notes": ["Holes, whose edge lies at a point near k = (0.67, 0, −0.53): 17.9 mₑ along a, 18.0 along b and 150 normal to the ab plane, with a harmonic mean of 25.5. Their density-of-states mass, that of one band with both spins which would hold as many carriers as all their valleys do, is 12.7 mₑ. At the edge's own wavevector, the next band of its spin lies 0.03 eV lower. Among the states within 0.1 eV of the edge, that vertical distance falls to zero. The other spin's edge lies about 1.44 eV lower.", "The gap of these bands, 0.64 eV, is well under HSE06's, 1.60, so their edges may be other states than the real ones, or have other shapes.", "The remaining notes are on the crystal's structure and ground state.", "The magnetic order is undecided, since the lowest states are too close to rank with confidence. The spins lie 8.3 Å or more apart and hardly couple, so they would be paramagnetic at all but the lowest temperatures.", "The gap depends on the order: in r²SCAN+rVV10 and on the same k-points, another state, with opposed spins and no net moment, has a gap that is 0.09 eV wider."], "on_the_method": {"known_error": "We have no test on magnets or on bands as narrow as its holes', whose masses depend strongly on the functional, and whose real carriers often hop as small polarons."}}, "run_times": {"this_property": ["r²SCAN+rVV10 single point with band energies, 7 runs (12 atoms, 96 k-points, spin-polarised): from 2.9 min (bands at 1 k-point) to 8.0 min (bands at 320 k-points) on 16 vCPUs (Intel Xeon), summing to 34 min.", "BoltzTraP2, band interpolation and Boltzmann transport (12 atoms, 9 bands, 732 irreducible k-points): 17 s on 4 vCPUs (Intel Xeon).", "Together these used 9.1 vCPU-hours."]}}